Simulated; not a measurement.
{"formula": "PdSn4Se3", "space_group": "Pm", "property": "orbital make-up of the electronic states", "method": {"name": "r²SCAN+rVV10, with Löwdin's projections of the states", "program": "our DFT code", "known_error": "In our tests on 61 crystals, our DFT code and VASP agreed within 0.05 eV on a centre and 1 point on a share nine times in ten, but another choice of orbitals often changes a share by 10 to 60% of itself, and typically moves a centre by 0.1 eV, or by 0.3 for an early metal's d and 0.7 for a metal's p."}, "notes": ["Our DFT code projects the states on free atoms' orbitals, made orthogonal by Löwdin's method, and our own script averages over energy, so counts and shares are approximate.", "A shell's centre is the mean energy of the middle 80% of its filled states, over all its element's atoms, and its marks are the means around their 10% and 90% points. Its count includes its share of the bonds, so a formally empty shell has one too.", "Energies are from the Fermi level, and states are counted down to −12 eV, or −17 for Sn 5s, Sn 5p and Se 4p. A shell may have gaps between its marks, so its centre is a mean and needn't be a level. Weight in a distant band can pull a mark far out, and the centre too.", "Densities of states are of both spins, and are converged to about 5%, except beside narrow peaks and in dips. Those at the Fermi level are averaged over about 0.1 eV, so beside a steep edge they take in its tail.", "The rest of the states lies in shells that aren't named, such as most elements' outer s, or in no orbital, as between the atoms. Most metals' empty p shells aren't projected on, so their neighbours' counts and shares take in part of that weight.", "These states are calculated without spin–orbit coupling, which would split Se 4p and Sn 5p."], "structure": {"cell": {"a": 4.124, "b": 4.065, "c": 11.997, "beta": 100.05}, "sites": [["Pd", "1a", 0, 0, 0], ["Sn", "1a", 0.1126, 0, 0.224], ["Sn", "1a", 0.8605, 0, 0.7712], ["Sn", "1b", 0.242, 0.5, 0.4989], ["Sn", "1b", 0.5082, 0.5, 0.0181], ["Se", "1a", 0.7757, 0, 0.5423], ["Se", "1b", 0.3697, 0.5, 0.7349], ["Se", "1b", 0.6257, 0.5, 0.2511]], "relaxed_in": "r²SCAN+rVV10", "starting_structure": "a calculated one from the Open Quantum Materials Database"}, "values": {"filled_shells": {"Pd 4d": {"electrons_per_atom": 9.4, "centre_eV": -2.97, "lower_mark_eV": -4.2, "upper_mark_eV": -1.9}, "Sn 5s": {"electrons_per_atom": 1.7, "centre_eV": -6.34, "lower_mark_eV": -9.2, "upper_mark_eV": -1.1}, "Sn 5p": {"electrons_per_atom": 2.0, "centre_eV": null, "lower_mark_eV": null, "upper_mark_eV": -0.9}, "Se 4p": {"electrons_per_atom": 4.5, "centre_eV": -3.35, "lower_mark_eV": -7.0, "upper_mark_eV": -1.2}}, "states_at_the_fermi_level_per_eV_per_atom": 0.19, "mean_states_per_eV_per_atom_in_ranges_from_the_fermi_level": {"−1.5 to 0 eV": 0.41, "−0.3 to 0 eV": 0.32, "0 to 0.3 eV": 0.16, "0 to 1.5 eV": 0.28}, "shares_at_the_fermi_level_percent": {"Sn 5p": 45, "Se 4p": 21, "Sn 5s": 17, "Pd 4d": 10, "the rest": 7}, "states_at_the_fermi_level_per_eV_per_atom_of_its_element": {"Pd 4d": 0.15, "Sn 5s": 0.064, "Sn 5p": 0.17, "Se 4p": 0.11}}, "ground_state": {"method": "r²SCAN+rVV10", "program": "our DFT code", "energy_above_hull_meV_per_atom": 116, "magnetic_order": "none"}, "notes_on_the_results": {"notes": ["Part of Sn 5p lies far down, among the s bands, which pull its lower mark down to −10.9 eV, and can pull its centre too, which comes out at −3.76 eV, so neither is given as a value.", "Within 1.5 eV of the Fermi level the density of states, per eV and atom and averaged over about 0.1 eV, is highest (0.60) at −1.25 eV. Within 1.5 eV of the Fermi level it is lowest (0.14) at +0.40 eV."]}, "run_times": {"this_property": ["Our DFT code, r²SCAN+rVV10 single point with density of states (8 atoms, 243 k-points, 1,536-point k-mesh for the density of states): 99 s on 16 vCPUs (Intel Xeon)."]}}